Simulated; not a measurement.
{"property": "capture of carriers at a defect's level", "host": "zinc-blende GaAs", "formula": "GaAs", "space_group": "F-43m", "defect": "Si on a site of Ga next to an interstitial H", "symbol": "Si_Ga–H_i", "level": "(+2/+1)", "method": "Every value is calculated by DFT, and not measured, in our plane-wave PAW DFT code. Each is under its method's name: the screened hybrid HSE06; DD-r²SCAN, which is r²SCAN with a share of 1/ε∞ = 0.086 of unscreened exact exchange; the middle-range hybrid HISS; or plain r²SCAN, whose gap is too narrow. The cell has 216 sites, on r²SCAN's lattice, with one mean-value k-point and smooth cutoffs centred on 480 eV (HSE06 and HISS) and 510 eV (DD-r²SCAN and r²SCAN). The defect's runs and the band edges take large frozen cores for As. Each charge's start came from a search of many sites, shapes and spins in r²SCAN and HSE06, on an earlier build. HSE06 relaxed those starts. To find two states that a downhill path joins, one charge's structure is then given the other charge and relaxed. Each method relaxed both states at those spins, and followed each along the line through the minima, with closed shells kept unpolarised. Lower electronic states were searched for at both minima's structures, and not at the other points. The points take a looser SCF tolerance than the default, which moved a test's energy by under 0.2 meV. Where the carrier leaves its orbital on the defect, the difference of the two curves is extended as a straight line. Levels have Kumagai and Oba's correction (Phys. Rev. B 89, 195205), and count from that method's own band edges. The ions beyond the cell are added, as a second vibration that a point charge displaces, to the relaxation energies, Huang–Rhys factors, light, barriers and cross-sections. Cross-sections follow Alkauskas, Yan and Van de Walle (Phys. Rev. B 90, 075202), on each method's anharmonic curves. All take HSE06's electron–phonon coupling with the bands within 26 meV of the edge, uncorrected for the cell's charge, and a point charge's Sommerfeld factor at HSE06's harmonic mean mass. That analysis is by our own code. There is no spin–orbit coupling, dispersion term, vibrational entropy or narrowing of the gap by vibrations.", "lab_check": {"result": "This kind missed most of the marks that were set before it was compared with measurements. Only its levels passed. The figures are HSE06's, mostly for Si, Ge and GaN, and no gate oxide or silicon nitride was checked.", "levels": "Passed in HSE06 and DD-r²SCAN, and missed in the other two. 55 of 57 were found, and missed by 0.13 eV on average (10% of the gap), and by up to 0.67. DD-r²SCAN's missed by 0.13, HISS's by 0.18 and r²SCAN's by 0.28. Differences within a host missed by 0.14 eV, which is 90% of their mean size, though those over 0.2 eV had the right sign in 93% of pairs. The only three in oxides (Ga₂O₃ and ZnO) were all about 0.4 eV too shallow (34 to 71% of their depth). HSE06's gaps of GaN and AlN are 8% too narrow, and the other hybrids' 5 to 16% too wide. Oxides' gaps may be further off.", "relaxation_energies": "Missed. 20 were too large by 0.17 eV on average (53% of the measured mean), as an offset and not a factor, and the other hybrids' were larger still. In GaN about 0.07 eV of that comes from how the measured ones are defined. Changes within a host were good to 28%, and those over 0.1 eV had the right sign in 96% of pairs. Ten phonon energies were 37% too low, largely as they leave out the ions beyond the cell.", "light": "Missed. All 16 energies were too low, by 0.45 eV on average (17%; DD-r²SCAN's missed by 12% and HISS's by 11%) and by up to 1.3 in ZnO, though changes over 0.2 eV within a host all had the right sign. Ten widths in GaN were within 11% on average, but their order was unreliable.", "cross_sections": "Missed badly. 30 of 44 got a value. The 16 that release under three times their relaxation energy were off by a median factor of 10, and by up to 10⁵. The other 14 were off by a median factor of about 6,000, and by up to 10¹⁰ or more, nearly all too low, as were all 7 at attractive centres.", "barriers": "Missed. The cross-sections' own had a value for only 11, which missed by 0.02 eV on average, or as much as their size. Of the 16 classical barriers on the curves, 8 were under 0.1 eV, and the rest were 0.12 to 2.3 eV. So a high barrier or a small cross-section here doesn't show that the real capture is slow."}, "known_error": "A random sample, of 69 levels of 25 defects, was repeated in HSE06 in a cell about twice as large, at one k-point. In gaps over 2 eV the levels moved by 0.3% of the gap on average, the relaxation energies by 1.5% of their mean and the barriers by 5% of theirs. In narrower gaps those were 1.3%, 7% and 27%, the last mostly in a few cases. Cross-sections typically moved under twofold, but at worst by over 10⁵ (in Ge). By the later, fuller set of those repeats, about one in nine distances between the minima, and one in seven Huang–Rhys factors, moved by 10% or more. Searching 26 crossings in all coordinates changed their barriers by about 20% of their mean, and lowered 5 by over 0.1 eV. In a small cell, VASP's HSE06 repeated 172 sums of the two relaxation energies to 0.3% of their mean in the wider gaps, and to 0.5% in the narrower. In one more it ended in another electronic state, and was 55% higher. A barrier that rests on an extended curve is rough. Searching 61 defects again, with three times the random moves, found a lower state at 7 of their 183 stable charges (4%).", "definitions": "Q is the mass-weighted distance along the straight line from the higher charge's minimum (x = 0) to the lower's (x = 1). A charge's relaxation energy is its energy at the other's structure above its own minimum. Its phonon energy is from the cell's curvature along Q about that minimum, and its Huang–Rhys factor counts the phonons in its relaxation. A barrier on the curves is the least classical energy at which the two states meet, with the carrier at its band's edge. Tunnelling or a crossing off the line can make a real activation energy far lower, and a repulsive centre's field adds to it. Marcus's is (released − λ)²/4λ, for the mean relaxation energy λ, where the two are within twofold. A capture is inverted if it releases more than the final charge's relaxation energy. Light's energies are vertical ones, between the level and that band's edge. They're given where they lie in the gap and both charges keep the carrier on the defect, and don't show that it glows. A width is at half height, for a Gaussian. It takes one vibration along the line for all those in the cell, and so is narrower than they would give wherever soft and stiff ones both take part. A cross-section is for direct capture by many phonons alone, into one final structure, and is the coefficient over √(3kT/m), with the density-of-states mass. It leaves out capture through excited or hydrogen-like states, other vibrations, Auger capture and light, so a real one can be far larger. The carrier is taken to be in its band, though many oxides trap holes by themselves. A host's atom between the sites, with an empty site beside it, has sometimes just swung aside by about 1 Å, with its bonds whole. A small v is a vacancy.", "notes_with_values_in_HSE06_unless_they_name_another_method": ["Some of these results are doubtful; see the notes after them."], "band_gap_eV": {"HSE06": 1.35, "DD-r²SCAN": 1.35, "HISS": 1.72, "r²SCAN": 0.96}, "level_above_valence_band_eV": {"HSE06": 0.16, "DD-r²SCAN": 0.12, "HISS": 0.23, "r²SCAN": -0.03}, "distance_between_the_minima_u½Å": {"HSE06": 2.29, "DD-r²SCAN": 2.21, "HISS": 2.49, "r²SCAN": 2.07}, "longest_move_of_an_atom_Å": {"HSE06": 0.17, "DD-r²SCAN": 0.16, "HISS": 0.2, "r²SCAN": 0.14}, "part_of_each_relaxation_energy_from_ions_beyond_the_cell_eV": 0.01, "states": [{"charge": 2, "net_spin_μB": 0, "structure_in_HSE06": "One H lies between the sites, with 1 As at 1.61 Å and 1 Si at 1.70 Å. One Si lies 0.45 Å from a 4-fold site of Ga, with 1 H at 1.70 Å and 3 As at 2.34 Å. Those two atoms are 1.70 Å apart.", "relaxation_energy_eV": {"HSE06": 0.28, "DD-r²SCAN": 0.27, "HISS": 0.37, "r²SCAN": 0.22}, "phonon_energy_meV": {"HSE06": 24, "DD-r²SCAN": 25, "HISS": 28, "r²SCAN": 23}, "Huang_Rhys_factor": {"HSE06": 11.0, "DD-r²SCAN": 11.0, "HISS": 13.0, "r²SCAN": 9.3}}, {"charge": 1, "net_spin_μB": 1, "structure_in_HSE06": "One H lies between the sites, with 1 Si at 1.54 Å and 1 As at 1.87 Å. One Si lies 0.39 Å from a 4-fold site of Ga, with 1 H at 1.54 Å and 3 As at 2.36 Å. Those two atoms are 1.54 Å apart.", "relaxation_energy_eV": {"HSE06": 0.23, "DD-r²SCAN": 0.23, "HISS": 0.28, "r²SCAN": 0.2}, "phonon_energy_meV": {"HSE06": 19, "DD-r²SCAN": 20, "HISS": 21, "r²SCAN": 19}, "Huang_Rhys_factor": {"HSE06": 12.0, "DD-r²SCAN": 11.0, "HISS": 13.0, "r²SCAN": 9.8}}], "electron_capture": {"reaction": "Si_Ga–H_i(+2) + e⁻ → Si_Ga–H_i(+1)", "centre": "attractive", "energy_released_eV": {"HSE06": 1.19, "DD-r²SCAN": 1.23, "HISS": 1.49, "r²SCAN": 0.99}, "barrier_on_the_curves_eV": {"HSE06": "not found, as too few points count", "DD-r²SCAN": "not found, as too few points count", "HISS": "not found, as too few points count", "r²SCAN": "not found, as too few points count"}, "Marcus's_barrier_eV": {"HSE06": 0.86, "DD-r²SCAN": 0.96, "HISS": 1.03, "r²SCAN": 0.72}, "emitted_light_eV": {"HSE06": 0.96, "DD-r²SCAN": 1.01, "HISS": 1.21, "r²SCAN": 0.79}, "its_width_at_0_K_eV": {"HSE06": 0.14, "DD-r²SCAN": 0.14, "HISS": 0.15, "r²SCAN": 0.14}, "no_cross_section": "The curves give none."}, "hole_capture": {"reaction": "Si_Ga–H_i(+1) + h⁺ → Si_Ga–H_i(+2)", "centre": "repulsive", "energy_released_eV": {"HSE06": 0.16, "DD-r²SCAN": 0.12, "HISS": 0.23, "r²SCAN": -0.03}, "barrier_on_the_curves_eV": {"HSE06": 0.01, "DD-r²SCAN": 0.02, "HISS": 0.01, "r²SCAN": 0.07}, "Marcus's_barrier_eV": {"HSE06": 0.01, "DD-r²SCAN": 0.02, "HISS": 0.01, "r²SCAN": 0.07}, "absorbed_light_that_frees_the_carrier_eV": {"HSE06": 0.39, "DD-r²SCAN": 0.34, "HISS": 0.51, "r²SCAN": 0.17}, "direct_multiphonon_cross_section_at_300_K_cm²": {"HSE06": 1.1e-16, "DD-r²SCAN": 6e-17, "HISS": 1.3e-16, "r²SCAN": 3.2e-18}, "its_range_among_the_hybrids_in_decades": 0.3, "in_HSE06": {"coupling_eV_per_u½Å": 0.0068, "coupling_taken_at": "Si_Ga–H_i(+2)", "Sommerfeld_factor_at_300_K": 0.13, "coefficient_at_300_K_cm³_per_s": 1.7e-09, "cross_section_cm²": {"150 K": 6.7e-17, "450 K": 1.3e-16}, "its_activation_energy_near_300_K_eV": 0.01}}, "agreement_between_methods": {"the_level_lies": {"in the gap's lower half": "HSE06, DD-r²SCAN and HISS", "outside the gap": "r²SCAN"}, "the_electron's_capture_is": {"inverted": "HSE06, DD-r²SCAN, HISS and r²SCAN"}, "the_hole's_capture_is": {"not inverted": "HSE06, DD-r²SCAN, HISS and r²SCAN"}, "range_of_λ_among_the_hybrids_as_percent_of_its_mean": 27}, "atoms_in_HSE06": {"orbital_that_takes_the_carrier": "By Löwdin's projections at x = 0.5 and one k-point, which can make like atoms differ, it has 41% on As1 (mostly p) and 23% on Si1 (mostly p), and 5% on the half of the atoms that is furthest from the defect.", "bonds_and_near_distances_that_change_most_Å_from_+2_to_+1": ["As1–H1 1.613 → 1.869", "H1–Si1 1.695 → 1.542", "Ga2–As1 2.483 → 2.428", "Ga1–As1 2.483 → 2.428", "Ga3–As1 2.481 → 2.430", "Ga4–As3 2.509 → 2.461"], "columns": "atom | place at x = 0, in Å from the defect's middle | move to x = 1, in Å | moments at x = 0 and 1, in μB | Bader charges likewise", "nearest_atoms": ["Si1 | -0.49 -0.49 -0.49 | 0.04 0.03 0.04 | 0.00 0.15 | 1.29 1.60", "H1 | 0.49 0.49 0.49 | -0.04 -0.07 -0.04 | 0.00 0.04 | -0.46 -0.56", "As1 | 1.43 1.41 1.43 | 0.09 0.10 0.09 | 0.00 0.47 | -0.31 -0.56", "As2 | -1.67 1.15 -1.67 | -0.03 -0.03 -0.03 | 0.00 0.02 | -0.85 -0.92", "As3 | -1.66 -1.67 1.16 | -0.03 -0.03 -0.03 | 0.00 0.02 | -0.85 -0.92", "As4 | 1.16 -1.67 -1.66 | -0.03 -0.03 -0.03 | 0.00 0.02 | -0.85 -0.92", "Ga1 | -0.28 2.69 2.70 | 0.04 0.01 0.01 | 0.00 0.02 | 0.81 0.82", "Ga2 | 2.70 2.69 -0.28 | 0.01 0.01 0.04 | 0.00 0.02 | 0.81 0.82", "Ga3 | 2.70 -0.30 2.70 | 0.00 0.05 0.00 | 0.00 0.02 | 0.81 0.82", "Ga4 | -3.11 -3.12 -0.29 | -0.01 -0.01 0.01 | 0.00 0.01 | 0.81 0.82"]}, "curves_in_HSE06": {"columns": "x | Q in u½Å | the cell's energy in eV above its own minimum, of Si_Ga–H_i(+2) | of Si_Ga–H_i(+1). Brackets mark a point that the curve leaves out, as one charge's electrons are changing their state there or before it, and a dash one that wasn't obtained.", "points": ["-1.79 | -4.10 | 2.674 | (3.319)", "-1.44 | -3.30 | 1.464 | (2.079)", "-1.06 | -2.43 | 0.661 | 1.219", "-0.66 | -1.51 | 0.212 | 0.673", "0.00 | 0.00 | 0.000 | 0.215", "0.25 | 0.57 | 0.021 | 0.120", "0.50 | 1.14 | 0.078 | 0.054", "0.75 | 1.72 | 0.161 | 0.014", "1.00 | 2.29 | 0.267 | 0.000", "1.80 | 4.12 | (0.732) | 0.176", "2.43 | 5.57 | (1.309) | 0.655", "2.99 | 6.85 | (2.128) | 1.447", "3.53 | 8.09 | – | 2.652"]}, "host_crystal": {"primitive_cell_Å": ["2.8340 -2.8341 0.0000", "-2.8340 0.0000 -2.8340", "2.8340 2.8341 0.0000"], "supercell_matrix": [[3, 6, 3], [3, 0, 3], [3, 0, -3]], "nearest_image_Å": 17, "means_over_directions_in_r²SCAN": {"optical_permittivity": 11.67, "static_permittivity": 13.6, "mean_longitudinal_optical_phonon_meV": 36}, "masses_of_one_band_and_valley_in_HSE06": {"electron": {"density_of_states": 0.061, "harmonic_mean": 0.061}, "hole": {"density_of_states": 0.58, "harmonic_mean": 0.13}}}, "notes_on_the_results": {"notes_with_values_in_HSE06_unless_they_name_another_method": ["This Si_Ga–H_i(+2) lies 0.51 eV above the lowest that was found at that charge, and so is metastable. The level between the two charges' lowest states is at 0.67 eV from the valence band's edge.", "Si_Ga–H_i(+1) is never the lowest charge (a negative U), by at least 0.43 eV: +2 and 0 are equal at 0.24 eV from the valence band's edge.", "In the search for starts this pair at +2 lay above its separated parts at every Fermi level, so there it isn't bound, and would last only while they can't move.", "In r²SCAN the level lies outside the gap, so one of the two charges would give up its carrier to a band.", "In this host bonds that should be equal can come out slightly unequal. "]}, "run_times": ["HSE06 relaxation and search for lower electronic states in our DFT code, 4 runs (217 atoms): 39 to 61 s each on one H100.", "HSE06 in our DFT code: both charges' relaxations, the points of both curves, and the searches for lower electronic states (217 atoms): 17,149 s on 32 vCPUs (Intel Xeon 6975P-C).", "HSE06 relaxation of the perfect supercell, and band edges in the primitive cell, in our DFT code (216 atoms): 14 s on one H200.", "HSE06 electron–phonon couplings with the band edges in our DFT code (217 atoms): 529 s on one H100.", "DD-r²SCAN in our DFT code: both charges' relaxations, the points of both curves, and the searches for lower electronic states (217 atoms): 512 s on one H100.", "DD-r²SCAN relaxation of the perfect supercell, and band edges in the primitive cell, in our DFT code (216 atoms): 17 s on one H100.", "HISS in our DFT code: both charges' relaxations, the points of both curves, and the searches for lower electronic states (217 atoms): 569 s on one H100.", "HISS relaxation of the perfect supercell, and band edges in the primitive cell, in our DFT code (216 atoms): 37 s on one H100.", "r²SCAN in our DFT code: both charges' relaxations, the points of both curves, and the searches for lower electronic states (217 atoms): 3,599 s on 32 vCPUs (AMD EPYC 9755).", "r²SCAN relaxation of the perfect supercell, and band edges in the primitive cell, in our DFT code (216 atoms): 69 s on 32 vCPUs (AMD EPYC 9755)."]}